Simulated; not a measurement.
{"formula": "BaTaO2N", "space_group": "P4/mmm", "property": "phonon spectrum", "method": {"name": "harmonic phonons by finite displacements in r²SCAN", "program": "Our DFT code for the forces and phonopy 4.13 for the dynamical matrices, with our own scripts for the force constants, their interpolation and the sums", "known_error": "In our tests of r²SCAN, 11 of 136 crystals with a measured structure had an imaginary mode, and in 7 crystals whose lowest mode was at 20i to 73i cm⁻¹, VASP's lay within 9 cm⁻¹ of it. Those tests had phonopy's usual interpolation, and not this one, which hasn't been tested against measurement. It's least sure for the softest sound waves, which it can make too stiff or too soft, above all in layers, chains or molecules."}, "notes": ["The force constants are from frozen waves at 10 distinct wavevectors, on a superlattice that is at least 14 Å across.", "The LO–TO splitting is from Born charges and ε∞ found by perturbation theory in our DFT code with r²SCAN.", "The optical frequencies at Γ are without the shift of the longitudinal modes.", "The zone's boundary is listed only where a wave doubles the cell.", "A negative frequency is an imaginary one.", "The values leave out spin–orbit coupling."], "caution": "Some of these results are doubtful; see the notes after them.", "values": {"has_imaginary_modes": true, "most_imaginary_frequency_cm-1": -311, "most_imaginary_at": "Γ", "highest_frequency_cm-1": 884, "optical_frequencies_at_gamma_cm-1": [-311, -150, -150, 135, 135, 144, 236, 236, 302, 504, 523, 523], "highest_longitudinal_frequency_at_gamma_cm-1": 740, "frequencies_at_zone_boundary_cm-1": {"X": [-244, -108, 105, 110, 136, 150, 152, 187, 286, 308, 349, 457, 462, 504, 736], "M": [-184, 98, 98, 109, 161, 216, 216, 339, 351, 351, 357, 357, 439, 542, 790], "Z": [75, 75, 105, 105, 144, 192, 200, 200, 355, 388, 388, 451, 473, 473, 854], "R": [76, 101, 103, 105, 202, 204, 223, 315, 328, 384, 399, 436, 506, 514, 868], "A": [126, 126, 129, 136, 174, 174, 227, 227, 245, 395, 468, 468, 485, 493, 884]}, "dispersion_cm-1": {"(ζ, 0, 0)": {"ζ = 0": [-311, -150, 0, 0, 0, 125, 135, 144, 234, 236, 302, 441, 504, 523, 662], "ζ = 1/8*": [-298, -127, 40, 41, 64, 134, 134, 145, 244, 249, 308, 446, 500, 521, 682], "ζ = 1/4*": [-270, -91, 78, 80, 113, 135, 148, 155, 264, 275, 321, 454, 489, 516, 717], "ζ = 3/8*": [-249, -95, 100, 102, 137, 141, 152, 177, 280, 298, 339, 457, 472, 508, 734], "ζ = 1/2": [-244, -108, 105, 110, 136, 150, 152, 187, 286, 308, 349, 457, 462, 504, 736]}, "(ζ, ζ, 0)": {"ζ = 0": [-311, -150, 0, 0, 0, 125, 135, 144, 234, 236, 302, 441, 504, 523, 662], "ζ = 1/8*": [-287, 32, 57, 88, 107, 126, 146, 147, 236, 269, 313, 446, 496, 527, 686], "ζ = 1/4": [-235, 75, 101, 114, 166, 170, 176, 222, 261, 322, 332, 446, 466, 537, 735], "ζ = 3/8*": [-191, 92, 104, 109, 174, 206, 212, 261, 330, 348, 349, 419, 441, 542, 775], "ζ = 1/2": [-184, 98, 98, 109, 161, 216, 216, 339, 351, 351, 357, 357, 439, 542, 790]}, "(0, 0, ζ)": {"ζ = 0": [-150, -150, 0, 0, 0, 129, 135, 135, 236, 236, 302, 425, 523, 523, 740], "ζ = 1/8*": [-63, -63, 55, 55, 68, 137, 137, 138, 250, 250, 311, 428, 520, 520, 768], "ζ = 1/4*": [49, 49, 113, 116, 116, 161, 186, 186, 300, 300, 332, 437, 508, 508, 819], "ζ = 3/8*": [69, 69, 110, 110, 137, 183, 201, 201, 349, 361, 361, 447, 487, 487, 848], "ζ = 1/2": [75, 75, 105, 105, 144, 192, 200, 200, 355, 388, 388, 451, 473, 473, 854]}}, "density_of_states": {"bin_width_cm-1": 50, "percent_of_modes": [1, 8, 17, 13, 10, 7, 6, 5, 4, 11, 8, 0, 0, 0, 1, 2, 2, 2], "percent_imaginary": 2.9}, "mean_frequency_cm-1": null, "zero_point_energy_meV_per_atom": null, "vibrational_entropy_J_per_K_mol_atoms": null, "isochoric_heat_capacity_J_per_K_mol_atoms": null}, "structure": {"cell": {"a": 4.101, "c": 4.104}, "sites": [["Ba", "1a", 0, 0, 0], ["Ta", "1d", 0.5, 0.5, 0.5], ["O", "2e", 0, 0.5, 0.5], ["N", "1c", 0.5, 0.5, 0]], "relaxed_in": "r²SCAN", "starting_structure": "a calculated one from the Materials Project"}, "ground_state": {"method": "r²SCAN", "program": "our DFT code", "energy_above_hull_meV_per_atom": 76, "magnetic_order": "none"}, "notes_on_the_results": {"notes": ["For the interpolation, each force constant, apart from the dipoles' part, which is summed by Ewald's method, is shared among its pair's periodic images, with weights that fall as the seventh power of their distance, and the shares are then adjusted to meet Born and Huang's conditions of rotational invariance and zero stress. That leaves the modes at the superlattice's own wavevectors as they were calculated.", "There are imaginary modes at 4 of the 10 wavevectors that were calculated. The lowest calculated mode is 311i cm⁻¹ at Γ. It has 46% of its kinetic energy on N, 31% on O and 23% on Ta, and moves the atoms mostly along c. N moves furthest. So the crystal would distort at 0 K.", "The sums over the modes don't count as values, since they need every mode to be real. With every imaginary mode, which is 2.9% of all, taken as a real one of the same size, the sums over the zone give a mean frequency of 300 cm⁻¹, a zero-point energy of 55.9 meV per atom, and at 298 K an entropy of 23.9 and a heat capacity of 20.4 J/(K·mol of atoms). The lowest gap in the spectrum runs from 542 to 662 cm⁻¹.", "The dispersion's lines are in the reciprocal axes of the conventional cell, and run from Γ up to the wave that doubles the primitive cell. A point with * is interpolated, which is least sure for the lowest branches, and can make a real mode imaginary, or an imaginary one real. At ζ = 0 the longitudinal modes have their shift for that direction.", "The remaining notes are on the crystal's structure and ground state.", "The crystal lies 76 meV per atom above another structure of this formula, one from our own calculations in space group P3_121.", "At its size, the gap in r²SCAN is typically 20 to 40% too narrow, by our tests, and can be under half the real one."]}, "run_times": {"this_property": ["Our DFT code, r²SCAN single point, 9 runs (5 atoms, 864 k-points): 12 to 28 s each on 4 vCPUs (AMD EPYC), summing to 3.9 min.", "Our DFT code, r²SCAN single point, 28 runs: from 13 s (10 atoms, 432 k-points) to 31 s (20 atoms, 216 k-points) on 16 vCPUs (AMD EPYC), summing to 10 min.", "Our DFT code, r²SCAN DFPT permittivity and Born charges with their ground state (5 atoms, 588 k-points, 3,211-point k-mesh for the density and further k-points of its own for the field's response): 16 s on 16 vCPUs (AMD EPYC).", "phonopy, phonon spectrum and thermal properties from given force constants (5 atoms): 2 s on 4 vCPUs (AMD EPYC).", "phonopy, phonon spectrum and thermal properties from given force constants (5 atoms): 3 s on 1 vCPU (Intel Xeon).", "phonopy, phonon density of states from given force constants (5 atoms): 1 s on 1 vCPU (Intel Xeon).", "phonopy, phonon dispersion from given force constants (5 atoms): 1 s on 1 vCPU (Intel Xeon).", "Together these used 3.1 vCPU-hours."]}}